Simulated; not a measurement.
{"formula": "ZnFeGeO4", "space_group": "P4_122", "property": "effective masses", "method": {"name": "r²SCAN+U without spin–orbit coupling or phonons, as the bare bands' conductivity masses, averaged over each edge's carriers at 300 K", "program": "The DFT code and BoltzTraP2 26.3.1"}, "notes": ["A carrier's mass is the harmonic mean over directions.", "The distance to the next band is the least at one k-point, among the states within 0.1 eV of the edge.", "The moments are held in their order, which a real crystal may have lost at 300 K. Another order, even of nearly the same energy, can halve or double a heavy mass.", "Values are capped at 50 mₑ. A heavier mass is only rough, and the interpolation's noise can make it far too light.", "These masses can depend strongly on the U, and with the same U two codes differed by a quarter in one of our tests. Real carriers in such a crystal may hop as small polarons, which are left out.", "The remaining notes are on the crystal's structure and ground state.", "In our tests on oxides, the gap in r²SCAN with a U missed measured ones by 0.5 eV on average, and was about as often too wide as too narrow.", "r²SCAN+U can choose the wrong magnetic order, or give one to a crystal that really has none."], "caution": "Some of these results are doubtful; see the notes after them.", "values": {"electron_mass_mₑ": 0.34, "electron_density_of_states_mass_mₑ": 0.34, "effective_density_of_conduction_states_at_300_K_per_cm3": 4.9e+18, "distance_to_the_next_conduction_band_of_its_spin_eV": 1.63, "hole_mass_mₑ": 37, "hole_masses_by_direction_mₑ": {"in the ab plane": 30, "along c": "over 50"}, "hole_density_of_states_mass_mₑ": 24, "effective_density_of_valence_states_at_300_K_per_cm3": 2.9e+21, "distance_to_the_next_valence_band_of_its_spin_eV": 0.0}, "structure": {"cell": {"a": 5.929, "c": 8.381}, "sites": [["Zn", "4a", 0, 0.2515, 0], ["Fe", "4b", 0.5, 0.2509, 0], ["Ge", "4c", 0.2467, 0.2467, 0.375], ["O", "8d", 0.0024, 0.2481, 0.2511], ["O", "8d", 0.2483, 0.4924, 0.4966]], "relaxed_in": "r²SCAN+U (U = 2.5 eV on Fe)", "starting_structure": "a calculated one from the Open Quantum Materials Database"}, "ground_state": {"method": "r²SCAN+U", "program": "dft", "energy_above_hull_meV_per_atom": 22, "magnetic_order": "antiferromagnetic"}, "notes_on_the_results": {"notes": ["Holes: 30.5 mₑ in the ab plane and 61 along c, with a harmonic mean of 36.7. Their density-of-states mass, with all bands and valleys, is 23.9 mₑ. At the edge's own wavevector, the next band of its spin lies 0.04 eV lower. Among the states within 0.1 eV of the edge, that vertical distance falls to zero.", "The magnetic cell is twice as large as the crystal's primitive cell. That folds the bands, so the next band can be the same one, brought from another wavevector.", "A check of the slopes at some points suggests that the interpolation makes the holes about 8% too heavy."], "on_the_method": {"known_error": "We have no test on magnets or on bands as narrow as its holes', whose masses depend strongly on the functional and the U, and whose real carriers often hop as small polarons."}}, "run_times": {"this_property": ["r²SCAN+U single point with band energies, 5 runs (56 atoms, 96 k-points, spin-polarised): from 94 s (bands at 18 k-points) to 21 min (bands at 320 k-points) on 16 vCPUs (Intel Xeon), summing to 46 min.", "BoltzTraP2, band interpolation and Boltzmann transport (56 atoms, 10 bands, 93 irreducible k-points): 3 s on 4 vCPUs (AMD EPYC).", "Together these used 12 vCPU-hours."]}}